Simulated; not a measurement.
{"series": "on Ge(100)-(2×1), with one SH and one H on each dimer, and every SH on the same side of the row: HfL₄ binds at S–H and loses L as HL", "what_changes": "the ligand L", "about": "These values are gathered from the members' own records, and the series may have further members that aren't given here. A pair of members is compared in the methods that have both. The methods disagree on it if two put it in opposite orders, each by more than any stated margin, and it's otherwise too close to tell if one is within that margin. Signs are counted likewise. A percentage is null where the mean size is within the margin. Agreement between methods doesn't show that they're right.", "quantities": [{"quantity": "the largest rise on the whole way from the reactants to the products, any desorption included, in eV", "methods_and_checks": ["Plane-wave PAW DFT on slabs in the DFT code, with no zero-point terms. A learned potential proposed the structures, r²SCAN+rVV10 converged them, and any other method is a single point on those. This sort of step missed our check against measurements. Against 4 measured apparent activation energies, of silanes with silica's OH and of water with Al–CH₃, with zero-point terms added, r²SCAN+rVV10 was off by 0.27 eV on average (31% of their mean size), and too low in 2. On the same structures the error was 0.26 eV (30%) in HSE06-D3(BJ), 0.28 eV (33%) in rev-vdW-DF2, 0.48 eV (56%) in RPBE. Of 5 differences over 0.3 eV between those cases, r²SCAN+rVV10 had the right sign in 3, and was off by 0.45 eV (55%) on average. One reference was measured in supercritical CO₂, and one is our slope through two measured rates. No barrier of a metal precursor, or on a nitride, was checked. As a rough test of energies, one molecule's ligand exchanges in r²SCAN+rVV10 released this share of a whole cycle's measured heat, which includes the film's condensation: 72% for Al₂O₃. RPBE has no dispersion term, so can put a state that dispersion binds, as it does a large adsorbed molecule, far too high. The methods' agreement is therefore also counted without it."], "members": [{"member": "Cl", "note": "No saddle was found.", "r²SCAN+rVV10": 1.06, "HSE06-D3(BJ)": 1.04, "rev-vdW-DF2": 0.94, "RPBE": 0.94, "ωB97M-V": 1.12}, {"member": "NMe₂", "note": "Its own record lists a doubt.", "r²SCAN+rVV10": 0.44, "HSE06-D3(BJ)": 0.4, "rev-vdW-DF2": 0.37, "RPBE": 0.67, "ωB97M-V": 0.49}], "agreement": {"margin": 0.03, "all methods but RPBE": {"on_each_member's_sign": {"agree": 2, "disagree": 0}, "on_each_pair's_order": {"agree": 1, "disagree": 0}}, "all methods": {"on_each_member's_sign": {"agree": 2, "disagree": 0}, "on_each_pair's_order": {"agree": 1, "disagree": 0}}, "HSE06-D3(BJ) against r²SCAN+rVV10": {"on_each_member's_sign": {"agree": 2, "disagree": 0}, "on_each_pair's_order": {"agree": 1, "disagree": 0}, "mean_difference": -0.03, "mean_absolute_difference_as_percent_of_the_mean_size": 4.0, "mean_absolute_difference_in_changes_between_members_as_percent_of_their_mean_size": 3.2}, "rev-vdW-DF2 against r²SCAN+rVV10": {"on_each_member's_sign": {"agree": 2, "disagree": 0}, "on_each_pair's_order": {"agree": 1, "disagree": 0}, "mean_difference": -0.095, "mean_absolute_difference_as_percent_of_the_mean_size": 12.7, "mean_absolute_difference_in_changes_between_members_as_percent_of_their_mean_size": 8.1}, "ωB97M-V against r²SCAN+rVV10": {"on_each_member's_sign": {"agree": 2, "disagree": 0}, "on_each_pair's_order": {"agree": 1, "disagree": 0}, "mean_difference": 0.055, "mean_absolute_difference_as_percent_of_the_mean_size": 7.3, "mean_absolute_difference_in_changes_between_members_as_percent_of_their_mean_size": 1.6}, "RPBE against r²SCAN+rVV10": {"on_each_member's_sign": {"agree": 2, "disagree": 0}, "on_each_pair's_order": {"agree": 1, "disagree": 0}, "mean_difference": 0.055, "mean_absolute_difference_as_percent_of_the_mean_size": 23.3, "mean_absolute_difference_in_changes_between_members_as_percent_of_their_mean_size": 56.5}}}, {"quantity": "the adsorption energy, in eV", "methods_and_checks": ["Plane-wave PAW DFT on slabs in the DFT code, with no zero-point terms. A learned potential proposed the structures, r²SCAN+rVV10 converged them, and any other method is a single point on those. This sort of step missed our check against measurements. Against 4 measured apparent activation energies, of silanes with silica's OH and of water with Al–CH₃, with zero-point terms added, r²SCAN+rVV10 was off by 0.27 eV on average (31% of their mean size), and too low in 2. On the same structures the error was 0.26 eV (30%) in HSE06-D3(BJ), 0.28 eV (33%) in rev-vdW-DF2, 0.48 eV (56%) in RPBE. Of 5 differences over 0.3 eV between those cases, r²SCAN+rVV10 had the right sign in 3, and was off by 0.45 eV (55%) on average. One reference was measured in supercritical CO₂, and one is our slope through two measured rates. No barrier of a metal precursor, or on a nitride, was checked. As a rough test of energies, one molecule's ligand exchanges in r²SCAN+rVV10 released this share of a whole cycle's measured heat, which includes the film's condensation: 72% for Al₂O₃. RPBE has no dispersion term, so can put a state that dispersion binds, as it does a large adsorbed molecule, far too high. The methods' agreement is therefore also counted without it."], "members": [{"member": "Cl", "r²SCAN+rVV10": -0.92, "HSE06-D3(BJ)": -1.1, "rev-vdW-DF2": -0.76, "RPBE": 0.36, "ωB97M-V": -1.02}, {"member": "NMe₂", "note": "Its own record lists a doubt.", "r²SCAN+rVV10": -0.69, "HSE06-D3(BJ)": -0.77, "rev-vdW-DF2": -0.6, "RPBE": 0.59, "ωB97M-V": -0.69}], "agreement": {"margin": 0.03, "all methods but RPBE": {"on_each_member's_sign": {"agree": 2, "disagree": 0}, "on_each_pair's_order": {"agree": 1, "disagree": 0}}, "all methods": {"on_each_member's_sign": {"agree": 0, "disagree": 2}, "on_each_pair's_order": {"agree": 1, "disagree": 0}}, "HSE06-D3(BJ) against r²SCAN+rVV10": {"on_each_member's_sign": {"agree": 2, "disagree": 0}, "on_each_pair's_order": {"agree": 1, "disagree": 0}, "mean_difference": -0.13, "mean_absolute_difference_as_percent_of_the_mean_size": 16.1, "mean_absolute_difference_in_changes_between_members_as_percent_of_their_mean_size": 43.5}, "rev-vdW-DF2 against r²SCAN+rVV10": {"on_each_member's_sign": {"agree": 2, "disagree": 0}, "on_each_pair's_order": {"agree": 1, "disagree": 0}, "mean_difference": 0.125, "mean_absolute_difference_as_percent_of_the_mean_size": 15.5, "mean_absolute_difference_in_changes_between_members_as_percent_of_their_mean_size": 30.4}, "ωB97M-V against r²SCAN+rVV10": {"on_each_member's_sign": {"agree": 2, "disagree": 0}, "on_each_pair's_order": {"agree": 1, "disagree": 0}, "mean_difference": -0.05, "mean_absolute_difference_as_percent_of_the_mean_size": 6.2, "mean_absolute_difference_in_changes_between_members_as_percent_of_their_mean_size": 43.5}, "RPBE against r²SCAN+rVV10": {"on_each_member's_sign": {"agree": 0, "disagree": 2}, "on_each_pair's_order": {"agree": 1, "disagree": 0}, "mean_difference": 1.28, "mean_absolute_difference_as_percent_of_the_mean_size": 159.0, "mean_absolute_difference_in_changes_between_members_as_percent_of_their_mean_size": 0.0}}}, {"quantity": "the reaction energy, in eV", "methods_and_checks": ["Plane-wave PAW DFT on slabs in the DFT code, with no zero-point terms. A learned potential proposed the structures, r²SCAN+rVV10 converged them, and any other method is a single point on those. This sort of step missed our check against measurements. Against 4 measured apparent activation energies, of silanes with silica's OH and of water with Al–CH₃, with zero-point terms added, r²SCAN+rVV10 was off by 0.27 eV on average (31% of their mean size), and too low in 2. On the same structures the error was 0.26 eV (30%) in HSE06-D3(BJ), 0.28 eV (33%) in rev-vdW-DF2, 0.48 eV (56%) in RPBE. Of 5 differences over 0.3 eV between those cases, r²SCAN+rVV10 had the right sign in 3, and was off by 0.45 eV (55%) on average. One reference was measured in supercritical CO₂, and one is our slope through two measured rates. No barrier of a metal precursor, or on a nitride, was checked. As a rough test of energies, one molecule's ligand exchanges in r²SCAN+rVV10 released this share of a whole cycle's measured heat, which includes the film's condensation: 72% for Al₂O₃. RPBE has no dispersion term, so can put a state that dispersion binds, as it does a large adsorbed molecule, far too high. The methods' agreement is therefore also counted without it."], "members": [{"member": "Cl", "note": "In RPBE another of its products lies lower.", "r²SCAN+rVV10": 0.06, "HSE06-D3(BJ)": -0.18, "rev-vdW-DF2": 0.15, "RPBE": 1.17, "ωB97M-V": -0.05}, {"member": "NMe₂", "note": "Its own record lists a doubt.", "r²SCAN+rVV10": -1.13, "HSE06-D3(BJ)": -1.29, "rev-vdW-DF2": -1.01, "RPBE": -0.35, "ωB97M-V": -1.15}], "agreement": {"margin": 0.03, "all methods but RPBE": {"on_each_member's_sign": {"agree": 1, "disagree": 1}, "on_each_pair's_order": {"agree": 1, "disagree": 0}}, "all methods": {"on_each_member's_sign": {"agree": 1, "disagree": 1}, "on_each_pair's_order": {"agree": 1, "disagree": 0}}, "HSE06-D3(BJ) against r²SCAN+rVV10": {"on_each_member's_sign": {"agree": 1, "disagree": 1}, "on_each_pair's_order": {"agree": 1, "disagree": 0}, "mean_difference": -0.2, "mean_absolute_difference_as_percent_of_the_mean_size": 33.6, "mean_absolute_difference_in_changes_between_members_as_percent_of_their_mean_size": 6.7}, "rev-vdW-DF2 against r²SCAN+rVV10": {"on_each_member's_sign": {"agree": 2, "disagree": 0}, "on_each_pair's_order": {"agree": 1, "disagree": 0}, "mean_difference": 0.105, "mean_absolute_difference_as_percent_of_the_mean_size": 17.6, "mean_absolute_difference_in_changes_between_members_as_percent_of_their_mean_size": 2.5}, "ωB97M-V against r²SCAN+rVV10": {"on_each_member's_sign": {"agree": 1, "disagree": 1}, "on_each_pair's_order": {"agree": 1, "disagree": 0}, "mean_difference": -0.065, "mean_absolute_difference_as_percent_of_the_mean_size": 10.9, "mean_absolute_difference_in_changes_between_members_as_percent_of_their_mean_size": 7.6}, "RPBE against r²SCAN+rVV10": {"on_each_member's_sign": {"agree": 2, "disagree": 0}, "on_each_pair's_order": {"agree": 1, "disagree": 0}, "mean_difference": 0.945, "mean_absolute_difference_as_percent_of_the_mean_size": 158.8, "mean_absolute_difference_in_changes_between_members_as_percent_of_their_mean_size": 27.7}}}]}